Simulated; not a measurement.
{"formula": "Fe4Ni5Zn", "space_group": "Pmmm", "property": "relaxed structure and formation energy", "method": {"name": "r²SCAN", "program": "dft", "known_error": "On magnetic metals in our tests, it missed measured formation enthalpies by 0.08 eV per atom and volumes by 2% on average. Its competing phases and elements may have used any of our builds. Put on one zero, their energies agreed within 0.13 meV per atom in nine of ten, but about one magnetic run in fifty ended in another state."}, "notes": ["A learned potential took the relaxation's first steps, and DFT finished it. No distortion of lower symmetry was looked for, except any that an order of spins or orbitals brings, so the crystal may be unstable against one.", "The hull is built from a list of measured and predicted phases of these elements, in the same method. Most of those were relaxed by a learned potential and then loosely by DFT, which in a few left the potential's cell as it was.", "In our tests the cohesive energies of 22 transition metals missed by 0.4 eV per atom on average, and a compound carries its elements' errors in proportion.", "The states at the Fermi level are averaged over about 0.1 eV.", "A label such as Fe1 counts that element's sites, in the structure's order.", "The formation energy is relative to ferromagnetic bcc Fe, ferromagnetic fcc Ni and hcp Zn.", "Our list of phases has no other structure of this formula, so none was compared.", "r²SCAN puts the magnetic metals Cr, Fe and Co too low in energy beside many of their compounds, so one that has been made can seem unstable, most of all where that element is among its competing phases. In our tests, the formation energies of CoSb, Co₂P, Zr₂Co, HfCo₂, FeGe, FeSi and Cr₃Si lay about 0.1 to 0.2 eV per atom above measured ones, but those of Pt's alloys with Cr or Fe (CrPt₃, FePt, FePt₃ and Fe₃Pt) lay about as far below.", "r²SCAN can give a metal moments that are too large, or that the real one lacks, and can choose the wrong order."], "caution": "Some of these results are doubtful; see the notes after them.", "values": {"formation_energy_eV_per_atom": -0.114, "energy_above_hull_meV_per_atom": 20, "cohesive_energy_eV_per_atom": 4.45, "band_gap_eV": 0.0, "states_at_fermi_level_per_eV_per_atom": 0.51, "unenhanced_sommerfeld_coefficient_mJ_per_K2_per_mol_of_atoms": 1.21, "density_g_per_cm3": 8.57, "volume_Å3_per_atom": 11.28, "magnetic_order": "ferromagnetic", "kind_of_order_is_decided_in_this_method": false, "net_moment_μB_per_formula_unit": 14.48, "dimensions_of_bonding": 3, "is_polar": false, "nearest_neighbours_Å": {"Fe–Fe": 2.46, "Fe–Ni": 2.49, "Ni–Zn": 2.52}, "neighbours": {"Fe1": "4 Fe (1 at 2.46, 1 at 2.53 and 2 at 2.54 Å) and 8 Ni (4 at 2.49 and 4 at 2.51 Å) [cuboctahedron]", "Fe2": "8 Ni (4 at 2.49 and 4 at 2.52 Å), 3 Fe (1 at 2.53 and 2 at 2.54 Å) and 1 Zn at 2.60 Å [cuboctahedron]", "Ni1": "8 Fe at 2.49 Å and 4 Ni (2 at 2.52 and 2 at 2.54 Å) [cuboctahedron]", "Ni2": "8 Fe (4 at 2.49 and 4 at 2.51 Å) and 4 Ni (1 at 2.52 and 3 at 2.54 Å) [cuboctahedron]", "Ni3": "4 Fe at 2.52 Å, 4 Zn at 2.52 Å and 4 Ni (3 at 2.54 and 1 at 2.61 Å) [cuboctahedron]", "Zn": "8 Ni at 2.52 Å, 2 Zn at 2.54 Å and 2 Fe at 2.60 Å [cuboctahedron]"}, "lowest_mixture_of_other_formulas": [{"formula": "FeNi", "space_group": "P4/mmm", "share_of_atoms": 0.8, "formation_energy_eV_per_atom": -0.105, "structure_is_from": "the Materials Project"}, {"formula": "NiZn", "space_group": "P4/mmm", "share_of_atoms": 0.2, "formation_energy_eV_per_atom": -0.254, "structure_is_from": "the Materials Project"}], "energy_above_that_mixture_meV_per_atom": 20}, "structure": {"cell": {"a": 2.535, "b": 3.495, "c": 12.736}, "sites": [["Fe", "2q", 0, 0, 0.0967], ["Fe", "2q", 0, 0, 0.2957], ["Ni", "1f", 0.5, 0.5, 0], ["Ni", "2t", 0.5, 0.5, 0.1976], ["Ni", "2t", 0.5, 0.5, 0.3973], ["Zn", "1c", 0, 0, 0.5]], "relaxed_in": "r²SCAN", "before_relaxation": {"source": "a calculated one from the Alexandria database", "space_group": "Pmmm", "cell": {"a": 2.536, "b": 3.552, "c": 12.731}, "sites": [["Fe", "2q", 0, 0, 0.0982], ["Fe", "2q", 0, 0, 0.2953], ["Ni", "1f", 0.5, 0.5, 0], ["Ni", "2t", 0.5, 0.5, 0.1975], ["Ni", "2t", 0.5, 0.5, 0.3961], ["Zn", "1c", 0, 0, 0.5]]}}, "notes_on_the_results": {"notes": ["The relaxed crystal is itself among the listed phases, one from Alexandria.", "The magnetic order is undecided, since the lowest states are too close to rank with confidence."]}, "run_times": {"relaxation_and_ground_state": ["The learned potential PET-OMat, first guess at the structure, which DFT may not use (10 atoms): 7 s on 4 vCPUs (Intel Xeon).", "r²SCAN single point, 33 runs: from 7 s (10 atoms, 80 k-points, spin-polarised) to 4.0 min (10 atoms, 728 k-points, spin-polarised) on 4 vCPUs, summing to 41 min.", "r²SCAN single point, 4 runs (spin-polarised, light settings): from 6 s (10 atoms, 495 k-points) to 25 s (20 atoms, 192 k-points) on 16 vCPUs (AMD EPYC), summing to 52 s.", "r²SCAN relaxation, 2 runs (spin-polarised): 50 s (10 atoms, 352 k-points, 8 steps) and 1.7 min (20 atoms, 176 k-points, 4 steps) on 4 vCPUs (AMD EPYC).", "r²SCAN relaxation, 2 runs (spin-polarised, 4 steps): 29 s (10 atoms, 780 k-points) and 59 s (20 atoms, 364 k-points) on 16 vCPUs (AMD EPYC).", "r²SCAN single point, 3 runs (spin-polarised, light settings): from 53 s (10 atoms, 495 k-points) to 81 s (20 atoms, 192 k-points) on 4 vCPUs, summing to 3.4 min.", "r²SCAN relaxation, with its SCF unconverged (20 atoms, 192 k-points, spin-polarised, 2 steps): 11 min on 4 vCPUs (AMD EPYC 9R45).", "r²SCAN relaxation (20 atoms, 192 k-points, spin-polarised, 10 steps): 35 min on 16 vCPUs (AMD EPYC).", "r²SCAN relaxation (20 atoms, 160 k-points, spin-polarised, 4 steps): 9.4 min on 4 vCPUs (Intel Xeon Platinum 8488C).", "r²SCAN single point with band energies (10 atoms, 728 k-points, bands at 354 k-points, spin-polarised): 73 s on 4 vCPUs (Intel Xeon 6975P-C).", "Together these used 15 vCPU-hours."]}}